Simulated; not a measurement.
{"formula": "LiNd2IrO6", "space_group": "P2_1/c", "property": "magnetic ordering temperature, exchange couplings and magnons", "method": {"name": "r²SCAN fit to collinear orders' energies, with a classical Monte Carlo", "program": "Our DFT code and UppASD 6.0.2", "known_error": "On insulators in our tests, it came within a quarter of the measured ordering temperature for 8 of 17, and was mostly too high."}, "notes": ["These values belong to the calculated collinear order, which may well not be the real one, and another order would have others.", "The couplings are from the energies of collinear orders, with the relaxed crystal held. 18 runs were made, in cells of up to 40 atoms. The k-meshes have 36 to 72 points.", "The model leaves out anisotropy, which can hold a collinear order against a small gain.", "The Curie–Weiss temperature is much rougher than an ordering temperature, and can have the wrong sign where couplings compete.", "A coupling's neighbours are the number of such pairs that an atom of its first site has, on average.", "With the same couplings, quantum spins S would have mean-field and Curie–Weiss temperatures (S + 1)/S times as large as these classical ones.", "The values leave out spin–orbit coupling.", "The remaining notes are on the crystal's structure and ground state.", "Nd is calculated as trivalent, with its 4f electrons held in the core, so their moment and levels are left out. Its PAW file is pslibrary's, regenerated with an added f projector that was set by agreement with VASP.", "The ground state's values with spin–orbit coupling are our DFT code's without it, plus the changes that VASP finds in r²SCAN, since our DFT code can't add it with our PAW files that hold 4f electrons in the core.", "The magnetic orders were compared without spin–orbit coupling, which is strong on Ir, and can change which is lowest.", "r²SCAN can choose the wrong magnetic order, or give one to a crystal that really has none."], "caution": "Some of these results are doubtful; see the notes after them.", "structure": {"cell": {"a": 5.4, "b": 5.726, "c": 9.342, "beta": 123.53}, "sites": [["Li", "2a", 0, 0, 0], ["Nd", "4e", 0.2296, 0.0693, 0.7457], ["Ir", "2d", 0.5, 0, 0.5], ["O", "4e", 0.1523, 0.1906, 0.4515], ["O", "4e", 0.2747, 0.7162, 0.4527], ["O", "4e", 0.3421, 0.0261, 0.2514]], "relaxed_in": "r²SCAN", "starting_structure": "a measured one from the Crystallography Open Database"}, "values": {"neel_temperature_without_4f_moments_K": null, "mean_field_temperature_without_4f_moments_K": null, "curie_weiss_temperature_without_4f_moments_K": 13, "model_keeps_the_order": false, "magnon_bandwidth_meV": null, "mean_spins_with_what_they_induce_μB": {"Ir": 2.0}, "chief_couplings": [{"pair": "Ir–Ir", "distance_Å": 5.4, "neighbours": 2, "spins": "parallel", "J_meV": 0.65}, {"pair": "Ir–Ir", "distance_Å": 5.48, "neighbours": 4, "spins": "half opposed", "J_meV": 0.54}, {"pair": "Ir–Ir", "distance_Å": 5.6, "neighbours": 4, "spins": "half opposed", "J_meV": 3.43}, {"pair": "Ir–Ir", "distance_Å": 5.73, "neighbours": 2, "spins": "opposed", "J_meV": -5.89}, {"pair": "Ir–Ir", "distance_Å": 7.79, "neighbours": 2, "spins": "parallel", "J_meV": -0.65}, {"pair": "Ir–Ir", "distance_Å": 7.87, "neighbours": 2, "spins": "opposed", "J_meV": -0.4}]}, "ground_state": {"method": "r²SCAN", "program": "our DFT code", "energy_above_hull_meV_per_atom": 0, "magnetic_order_without_4f_moments": "antiferromagnetic"}, "notes_on_the_results": {"notes": ["They are fitted to E = −Σ J e·e over pairs of unit vectors, so a positive J favours parallel spins. There are 7 couplings, out to 9.3 Å, which take in those of longer bonds. Of the couplings, 1 is too small to tell from none, and taken as none. The fit has no separate term for one bond within that reach. The fit misses the energies by 0.27 meV per spin, where those energies span 22 meV per spin. So large a misfit could hide weak couplings that matter, so the results are rough. The 4f spins of Nd are left out, since those electrons are held in the core. So these results are for the other spins alone. In the real crystal the 4f spins couple to those, which can change the order, its temperature and its magnons, most where the other spins' own couplings are weak. One of the orders lies 1.1 meV per spin below the calculated order.", "All of one atom's couplings add up to: Ir +12.6 meV. In such a sum each counts as positive where it favours this order. In the model, parallel spins lie 4.6 meV per spin above this order, with the structure held.", "Cooled in UppASD, the model ends in a spiral or canted state, 1.4 meV per spin below this order. That gain is 17.9% of the cooled state's energy. In that state the Ir–Ir pairs at 5.60 Å that are opposed in this order have a mean cosine of +0.13, and the Ir–Ir pairs at 5.60 Å that are parallel in this order have a mean cosine of +0.13.", "In a classical Monte Carlo (UppASD) the cooled state orders at 23 K, against 59 K in mean field. Since that state isn't the collinear order that was calculated, neither of its temperatures is given as a value.", "The remaining notes are on the crystal's structure and ground state.", "The ground state's band edges weren't searched for again with spin–orbit coupling, so its gap with that may be too wide.", "Without a U, the gap in r²SCAN of a compound with moments on an open d shell can be several times too narrow.", "By the formula's charges, its Ir has four 5d electrons, and in an octahedron spin–orbit coupling usually leaves such an ion with no moment (J = 0). So the real crystal may well have no moments on Ir, and no order of them. In our tests K₂OsBr₆ and Ba₂YIrO₆ kept their moments even with the coupling, though both are really non-magnetic (Warzanowski et al., doi:10.1103/PhysRevB.108.125120, 2023; and Hammerath et al., arXiv:1707.06027, 2017)."]}, "run_times": {"this_property": ["Our DFT code, r²SCAN single point, 18 runs (spin-polarised): from 11 s (20 atoms, 72 k-points) to 44 s (40 atoms, 48 k-points) on 16 vCPUs (AMD EPYC), summing to 7.2 min.", "UppASD, classical Heisenberg Monte Carlo temperature scan with the model's ground state (4 spins and 32 couplings per cell, supercells of some thousands of spins): 30 s on 16 vCPUs (AMD EPYC).", "Together these used 2.1 vCPU-hours."]}}